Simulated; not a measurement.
{"formula": "CoGeAsO6", "space_group": "C2/c", "property": "effective masses", "method": {"name": "r²SCAN+U without spin–orbit coupling or phonons, as the bare bands' conductivity masses, averaged over each edge's carriers at 300 K", "program": "The DFT code and BoltzTraP2 26.3.1"}, "notes": ["A carrier's mass is the harmonic mean over directions.", "The distance to the next band is the least at one k-point, among the states within 0.1 eV of the edge.", "The moments are held in their order, which a real crystal may have lost at 300 K. Another order, even of nearly the same energy, can halve or double a heavy mass.", "These masses can depend strongly on the U, and with the same U two codes differed by a quarter in one of our tests. Real carriers in such a crystal may hop as small polarons, which are left out.", "Coordinates of k are in the reciprocal axes of the conventional cell.", "The remaining notes are on the crystal's structure and ground state.", "The crystal's structure is within 0.1 Å of space group P-31c.", "In our tests on oxides, the gap in r²SCAN with a U missed measured ones by 0.5 eV on average, and was about as often too wide as too narrow.", "r²SCAN+U can choose the wrong magnetic order, or give one to a crystal that really has none.", "With a U, an order of the d orbitals can distort a crystal far more than it really does."], "caution": "Some of these results are doubtful; see the notes after them.", "values": {"electron_mass_mₑ": 6.7, "electron_masses_by_direction_mₑ": {"at 2° from the normal to the bc plane": 4.1, "along b": 5.8, "at 2° from c": 34}, "electron_density_of_states_mass_mₑ": 6.7, "effective_density_of_conduction_states_at_300_K_per_cm3": 4.3e+20, "conduction_bottom_at": "zone-boundary point k = (0.5, 0.5, 0)", "distance_to_the_next_conduction_band_of_its_spin_eV": 0.39, "hole_mass_mₑ": 3.1, "hole_masses_by_direction_mₑ": {"at 7° from c": 1.5, "along b": 5.6, "at 7° from the normal to the bc plane": 7.1}, "hole_density_of_states_mass_mₑ": 4.1, "effective_density_of_valence_states_at_300_K_per_cm3": 2.1e+20, "valence_top_at": "zone-boundary point k = (0.5, 0.5, 0)", "distance_to_the_next_valence_band_of_its_spin_eV": 0.11}, "structure": {"cell": {"a": 4.775, "b": 8.328, "c": 8.666, "beta": 90.14}, "sites": [["Co", "4a", 0, 0, 0], ["Ge", "4e", 0, 0.3333, 0.25], ["As", "4e", 0, 0.6663, 0.25], ["O", "8f", 0.15, 0.4964, 0.8666], ["O", "8f", 0.1691, 0.1776, 0.8664], ["O", "8f", 0.1823, 0.1736, 0.3661]], "relaxed_in": "r²SCAN+U (U = 2.3 eV on Co)", "starting_structure": "a calculated one from the Alexandria database"}, "ground_state": {"method": "r²SCAN+U", "program": "dft", "energy_above_hull_meV_per_atom": 79, "magnetic_order": "antiferromagnetic", "kind_of_order_is_decided_in_this_method": false}, "notes_on_the_results": {"notes": ["The valence band comes within 0.02 eV of its top at the zone-boundary point k = (0.5, 0.5, 0) too.", "The gap of these bands, 0.97 eV, is well under HSE06's, 2.21, but HSE06 can overstate the gaps of such compounds, so either may be the nearer.", "A check of the slopes at some points suggests that the interpolation makes the holes about 9% too heavy.", "The remaining notes are on the crystal's structure and ground state.", "The crystal's relaxation began in space group P-31c with 18 atoms in the primitive cell, and didn't keep that symmetry.", "Another structure of this formula, one from our own calculations in space group P4_2nm, lies 65 meV per atom below the crystal."], "on_the_method": {"known_error": "We have no test on magnets or on bands as narrow as its electrons' and holes', whose masses depend strongly on the functional and the U, and whose real carriers often hop as small polarons."}}, "run_times": {"this_property": ["r²SCAN+U single point with band energies, 5 runs (18 atoms, 256 k-points, spin-polarised): from 37 s (bands at 270 k-points) to 58 s (bands at 320 k-points) on 16 vCPUs (AMD EPYC), summing to 3.8 min.", "BoltzTraP2, band interpolation and Boltzmann transport (18 atoms, 12 bands, 682 irreducible k-points): 19 s on 4 vCPUs (AMD EPYC).", "Together these used 62 vCPU-minutes."]}}